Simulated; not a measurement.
{"subject": "Segregation of As as an interstitial, at charge 0, to the Σ5 (001) twist boundary of Si (diamond)", "series": ["Guests as interstitials at the Σ5 (001) twist boundary of Si (diamond), in which the guest or its charge changes", "As as an interstitial, at charge 0, at the grain boundaries of Si (diamond), in which the boundary changes"], "method": "Plane-wave PAW r²SCAN, at a cutoff of 390 eV, with no spin–orbit coupling, zero-point energy or entropy. The periodic cell has 252 sites and one guest for every 1.48 nm² of the boundary, 12.2 Å from its images. Its size is fixed, and its second boundary is 15.7 Å away. The learned potential PET-MAD proposed forms at the boundary from 90 starts. r²SCAN relaxed 10 of those forms, mostly the likeliest to be lowest, and then 9 distortions of its lowest. The perfect crystal, in a cell of 216 sites, was searched likewise. Throughout, the perfect crystal included, the guest is an added atom. It may prefer another sort of site, which isn't compared here. The boundary has more symmetry than the whole cell, so some of the forms that were relaxed may be near copies. Only the lowest of any that match is listed. A guest beside a vacancy wasn't tried, and a large one may lie lower there. Relaxations ran to 0.015 eV/Å, looser than the program's default, on 4 k-points with a Gaussian smearing of 0.01 eV. Each energy is a single point, with a search for lower electronic states, extrapolated to no smearing. The other cells' meshes are about as dense. The other methods are such single points on r²SCAN's lowest structures, scaled to their own volume of Si: HSE06 (300 eV, lengths × 0.999), DD-PBE0 (300 eV, lengths × 1.0024) and PBEsol (300 eV, lengths × 0.9978). DD-PBE0 is the dielectric-dependent hybrid, with 8.5% of exact exchange, from r²SCAN's ε∞ of the crystal. The hybrids' search is the program's lighter one, without its test of stability. Levels are one-electron energies, averaged over the k-points and counted from the perfect crystal's valence edge in the same method. Up to four near the gap are listed, if they lie in it or have a fifth of their weight near the guest. Neighbours are an element's atoms up to 1.25 times as far as its nearest. A Bader charge is left out where the program warned that the basins are ill-defined. A segregation energy is a form's energy less that of the guest's lowest form in the perfect crystal, so a negative one means that the boundary binds it. Whether the guest would dissolve or precipitate isn't tested.", "known_errors": "In our tests on 11 cases in semiconductors, twice the area moved the lowest segregation energy by 0.02 eV on average (5% of the mean size, and at most 0.15 eV). Harder searches on other potentials found a form over 0.05 eV lower, in the bulk or at the boundary, in none of 20 random cases.", "lab_check": "Too few measurements could be compared to pass or fail our segregation energies in semiconductors. The mean error of r²SCAN was 0.62 eV for 3 enthalpies in polycrystalline Si (52% of their size, with all of ours too weakly bound). The median of three of our higher-energy boundaries stood for a polycrystal.", "clean_boundary": {"method": "r²SCAN", "crystal": "diamond", "sigma": 5, "disorientation_deg": 36.87, "energy_J_m2": 0.833, "excess_volume_A": -0.2, "work_of_separation_J_m2": 2.68, "roomiest_hole_radius_A": 2.56, "roomiest_hole_radius_in_the_bulk_A": 2.36, "repeat_in_coincidence_cells": 1, "found_by": "A search of 7,243 trials on interatomic potentials, ranked by the learned PET-MAD, varied the grains' slide, the boundary's number of atoms and its repeat, at the crystal's composition. r²SCAN relaxed the lowest candidates, and this is the lowest of those that ended soundly, or the simplest that ties with it. Another form lies within 3% of its energy."}, "gap_of_the_perfect_crystal_eV": {"r²SCAN": 0.77, "HSE06": 1.13, "DD-PBE0": 0.99, "PBEsol": 0.47}, "in_the_perfect_crystal": [{"form": "interstitial", "r²SCAN": {"nearest_site_of_the_clean_cell_A": 1.5, "guest_to_neighbours_A": {"Si": [2.27, 2.27, 2.71, 2.81, 2.82]}, "guest_Voronoi_volume_A3": 19.9, "largest_move_of_the_host_A": 0.9, "guest_Hirshfeld_moment_muB": 0.35, "cell_moment_muB": 1.0, "levels": [{"eV": 0.02, "filling": 1.0, "share_on_the_guest": 0.26, "share_within_3.2_A": 0.51}, {"eV": 0.56, "filling": 0.0, "share_on_the_guest": 0.25, "share_within_3.2_A": 0.47}]}, "HSE06": {"guest_Hirshfeld_moment_muB": 0.37, "levels": [{"eV": -0.09, "filling": 1.0, "share_on_the_guest": 0.04, "share_within_3.2_A": 0.22}, {"eV": 0.11, "filling": 1.0, "share_on_the_guest": 0.28, "share_within_3.2_A": 0.54}, {"eV": 0.93, "filling": 0.0, "share_on_the_guest": 0.25, "share_within_3.2_A": 0.47}]}, "DD-PBE0": {"guest_Hirshfeld_moment_muB": 0.33}, "PBEsol": {"guest_Hirshfeld_moment_muB": 0.28}}, {"form": "interstitial", "note": "An electron or hole lies mostly in the host's states.", "r²SCAN": {"nearest_site_of_the_clean_cell_A": 2.25, "guest_to_neighbours_A": {"Si": [2.43, 2.43, 2.44, 2.44, 2.44, 2.44]}, "guest_Voronoi_volume_A3": 16.9, "largest_move_of_the_host_A": 0.18, "guest_Bader_charge_e": -0.62, "guest_Hirshfeld_moment_muB": 0.0, "levels": [], "above_the_lowest_eV": 0.56}}], "at_the_boundary": [{"form": "interstitial, 3.0 Å from the plane", "r²SCAN": {"nearest_site_of_the_clean_cell_A": 1.76, "guest_to_neighbours_A": {"Si": [2.27, 2.29]}, "guest_Voronoi_volume_A3": 21.2, "largest_move_of_the_host_A": 0.63, "guest_Hirshfeld_moment_muB": 0.44, "cell_moment_muB": 1.0, "levels": [{"eV": -0.19, "filling": 1.0, "share_on_the_guest": 0.2, "share_within_3.2_A": 0.32}, {"eV": 0.46, "filling": 0.0, "share_on_the_guest": 0.35, "share_within_3.2_A": 0.47}], "segregation_energy_eV": -2.08}, "HSE06": {"guest_Hirshfeld_moment_muB": 0.46, "levels": [{"eV": -0.16, "filling": 1.0, "share_on_the_guest": 0.23, "share_within_3.2_A": 0.36}, {"eV": 0.82, "filling": 0.0, "share_on_the_guest": 0.35, "share_within_3.2_A": 0.48}]}, "DD-PBE0": {"guest_Hirshfeld_moment_muB": 0.42}, "PBEsol": {"guest_Hirshfeld_moment_muB": 0.36}}, {"form": "interstitial, 2.9 Å from the plane", "r²SCAN": {"nearest_site_of_the_clean_cell_A": 1.76, "guest_to_neighbours_A": {"Si": [2.27, 2.29]}, "guest_Voronoi_volume_A3": 21.2, "largest_move_of_the_host_A": 0.63, "guest_Hirshfeld_moment_muB": 0.44, "cell_moment_muB": 1.0, "levels": [{"eV": -0.18, "filling": 1.0, "share_on_the_guest": 0.19, "share_within_3.2_A": 0.31}, {"eV": 0.46, "filling": 0.0, "share_on_the_guest": 0.35, "share_within_3.2_A": 0.47}], "segregation_energy_eV": -2.07}}, {"form": "interstitial, on the plane", "r²SCAN": {"nearest_site_of_the_clean_cell_A": 1.74, "guest_to_neighbours_A": {"Si": [2.31, 2.31, 2.66, 2.67]}, "guest_Voronoi_volume_A3": 18.3, "largest_move_of_the_host_A": 0.65, "guest_Hirshfeld_moment_muB": 0.26, "cell_moment_muB": 1.0, "levels": [{"eV": -0.03, "filling": 1.0, "share_on_the_guest": 0.11, "share_within_3.2_A": 0.37}, {"eV": 0.03, "filling": 1.0, "share_on_the_guest": 0.11, "share_within_3.2_A": 0.39}, {"eV": 0.13, "filling": 1.0, "share_on_the_guest": 0.19, "share_within_3.2_A": 0.43}, {"eV": 0.51, "filling": 0.0, "share_on_the_guest": 0.21, "share_within_3.2_A": 0.46}], "segregation_energy_eV": -2.06}}, {"form": "interstitial, 1.4 Å from the plane", "r²SCAN": {"nearest_site_of_the_clean_cell_A": 1.8, "guest_to_neighbours_A": {"Si": [2.3, 2.31, 2.62, 2.86]}, "guest_Voronoi_volume_A3": 19.3, "largest_move_of_the_host_A": 0.61, "guest_Hirshfeld_moment_muB": 0.27, "cell_moment_muB": 1.0, "levels": [{"eV": -0.02, "filling": 1.0, "share_on_the_guest": 0.2, "share_within_3.2_A": 0.38}, {"eV": 0.38, "filling": 0.0, "share_on_the_guest": 0.23, "share_within_3.2_A": 0.42}], "segregation_energy_eV": -1.72}}, {"form": "interstitial, 1.3 Å from the plane", "r²SCAN": {"nearest_site_of_the_clean_cell_A": 1.8, "guest_to_neighbours_A": {"Si": [2.3, 2.32, 2.62, 2.86]}, "guest_Voronoi_volume_A3": 19.3, "largest_move_of_the_host_A": 0.61, "guest_Hirshfeld_moment_muB": 0.27, "cell_moment_muB": 1.0, "levels": [{"eV": -0.23, "filling": 1.0, "share_on_the_guest": 0.06, "share_within_3.2_A": 0.21}, {"eV": -0.02, "filling": 1.0, "share_on_the_guest": 0.2, "share_within_3.2_A": 0.38}, {"eV": 0.38, "filling": 0.0, "share_on_the_guest": 0.23, "share_within_3.2_A": 0.42}], "segregation_energy_eV": -1.72}}, {"form": "interstitial, 2.1 Å from the plane", "r²SCAN": {"nearest_site_of_the_clean_cell_A": 1.74, "guest_to_neighbours_A": {"Si": [2.27, 2.34, 2.66]}, "guest_Voronoi_volume_A3": 20.2, "largest_move_of_the_host_A": 0.69, "guest_Hirshfeld_moment_muB": 0.34, "cell_moment_muB": 1.0, "levels": [{"eV": -0.24, "filling": 1.0, "share_on_the_guest": 0.08, "share_within_3.2_A": 0.27}, {"eV": -0.19, "filling": 1.0, "share_on_the_guest": 0.08, "share_within_3.2_A": 0.32}, {"eV": -0.02, "filling": 1.0, "share_on_the_guest": 0.22, "share_within_3.2_A": 0.44}, {"eV": 0.5, "filling": 0.0, "share_on_the_guest": 0.27, "share_within_3.2_A": 0.47}], "segregation_energy_eV": -1.4}}], "lowest_form": {"segregation_energy_eV": {"r²SCAN": -2.08, "HSE06": -2.12, "DD-PBE0": -1.96, "PBEsol": -1.75}, "agreement": "The methods agree on the sign. In r²SCAN, HSE06, DD-PBE0 and PBEsol the boundary binds the guest. They span 0.37 eV, or 17% of the largest."}, "structure": {"about": "The lowest form at the boundary, relaxed in r²SCAN, in Å, from the guest outwards. The boundary is normal to z.", "cell": [[8.608, 8.608, 0.0], [-8.608, 8.608, 0.0], [1.537, -4.303, 33.903]], "atoms": "As 0.00 0.00 0.00; Si -0.29 -2.23 0.34; Si -1.31 0.59 -1.78; Si -1.97 2.25 -0.30; Si 2.26 -0.12 2.05; Si -0.31 2.83 1.28; Si 3.20 0.43 -0.03; Si 1.28 -2.23 2.05; Si 0.54 1.24 -2.99; Si 0.70 1.42 2.92; Si 2.22 2.00 -1.47; Si -2.60 -0.57 2.29; Si 0.53 -3.32 -1.52; Si -2.32 -2.64 1.30; Si -3.48 1.23 1.07; Si -0.87 -0.07 3.82; Si 1.30 3.70 -0.16; Si -3.00 -0.59 -2.88; Si 2.19 -2.24 -2.82; Si 3.89 -1.33 -1.45; Si 1.36 -0.56 -4.26; Si 0.27 -2.03 4.19; Si 2.81 -3.79 1.23; Si -1.27 -4.02 -2.84; Si -4.69 -1.41 -1.44; Si -4.01 -3.21 -0.13; Si -3.04 3.90 -1.51; Si 1.37 -4.99 -0.11; Si -1.76 4.18 2.55; Si -0.38 2.96 -4.28; Si -2.06 -2.30 -4.21; Si -3.53 2.68 2.97; Si 5.09 1.22 1.11; Si -5.35 0.38 -0.04; Si 4.02 -0.61 3.56; Si -1.81 -4.51 2.63; Si 4.59 -3.08 -0.12; Si -1.28 4.64 -2.89; Si 1.68 2.81 4.56; Si 3.96 2.85 -2.82; Si 0.47 5.39 -1.55; Si 2.68 4.93 1.19; Si -4.54 -0.59 3.54; Si -0.37 -1.44 -5.60; Si -3.82 1.17 -4.22; Si -2.95 -4.89 -1.45; Si -0.29 -5.77 1.34; Si -3.68 1.18 4.79; Si -1.31 -3.70 4.74; Si -4.68 2.86 -2.82; Si 3.16 4.16 3.33; Si -1.83 0.34 5.93; Si -2.10 2.02 -5.60; Si 5.69 -0.57 -2.78; Si 4.97 2.68 2.98; Si 3.12 0.30 -5.58; Si 5.96 -0.58 2.33; Si 1.82 -1.76 5.96; Si 3.63 -2.58 4.71; Si 4.83 1.14 -4.17; Si 3.25 -4.52 3.38; Si 3.07 -4.00 -4.15; Si -2.22 6.08 1.18; Si -6.30 -0.04 2.06; Si -6.36 1.93 -1.45; Si -1.86 -6.58 -0.21; Si 1.38 3.79 -5.56; Si -0.39 6.91 -0.01; Si 3.11 4.59 -4.16; Si 4.87 1.18 4.80; Si -1.30 4.94 4.69; Si 1.14 6.62 1.81; Si 0.07 3.66 6.01; Si -1.22 0.30 -6.94; Si -0.40 -5.78 -4.16; Si 3.23 2.00 6.11; Si 2.22 6.33 -2.84; Si -4.97 -2.56 4.68; Si -3.78 -3.19 -5.54; Si 1.34 -4.88 -5.49; Si 2.20 2.06 -6.92; Si -3.24 -3.22 6.02; Si 1.70 -5.80 4.57; Si -0.85 1.95 7.32; Si 0.51 -3.20 -6.91; Si 7.50 0.17 -1.40; Si 2.50 0.13 7.30; Si 0.25 6.61 4.07; Si 0.70 -7.18 2.95; Si 0.10 -4.96 6.05; Si -5.51 0.32 -5.61; Si -2.52 -1.44 7.34; Si -2.09 6.35 -4.22; Si 0.53 -7.54 -2.83; Si 4.00 -1.46 -6.88; Si 0.93 -3.29 7.46; Si -5.34 1.99 6.10; Si 0.51 1.13 -8.29; Si -4.59 -1.45 -6.88; Si -7.22 -0.59 -4.26; Si -2.98 3.74 -6.96; Si 7.70 -0.03 3.83; Si -3.80 5.43 -5.53; Si 5.39 -3.21 6.02; Si 0.84 1.04 8.69; Si 2.26 -2.27 -8.20; Si 6.51 2.00 -5.57; Si -2.91 -0.62 -8.29; Si 0.53 5.45 -6.95; Si 6.74 0.37 5.93; Si -2.96 -4.89 -6.96; Si -0.83 -2.35 8.72; Si -0.37 7.18 -5.60; Si -6.81 -1.74 5.88; Si 0.92 5.34 7.41; Si -1.18 -4.10 -8.29; Si -2.57 2.79 8.70; Si -6.10 0.12 7.27; Si -1.17 4.51 -8.29; Si 6.08 -1.43 7.34; Si 3.86 2.94 -8.34; Si -6.43 2.07 -6.93; Si 4.29 -0.64 8.67; Si -4.32 -0.65 8.66; Si 1.43 -0.59 -9.59; Si -4.27 -4.92 7.35; Si 4.35 -4.91 7.35; Si -0.85 -6.66 7.33; Si 2.67 -4.08 8.78; Si -4.77 2.95 -8.34; Si -1.87 -2.32 -9.61; Si -0.50 2.70 -9.69; Si 5.70 -0.62 -8.28; Si 0.00 -0.64 10.09; Si 7.39 0.30 -6.94; Si 2.65 4.54 8.76; Si -4.01 1.07 -9.51; Si 1.75 2.78 10.04; Si 4.60 1.07 -9.51; Si 2.28 6.37 -8.22; Si -3.46 1.08 10.04; Si -0.83 6.27 8.70; Si -2.57 -5.81 8.70; Si 3.49 -2.34 10.10; Si -1.72 -4.08 10.06; Si 0.06 -1.86 -10.92; Si -1.71 4.54 10.05; Si -2.35 1.86 -10.83; Si 3.15 4.81 -9.72; Si 5.15 1.08 10.05; Si -0.51 -5.90 -9.70; Si 3.04 0.24 -11.05; Si -1.74 0.22 11.41; Si 0.85 -7.58 8.68; Si -5.13 -2.34 10.09; Si -1.86 6.29 -9.62; Si 1.74 -1.49 11.42; Si -8.10 1.14 -8.31; Si 1.75 -5.84 10.04; Si -3.62 -2.99 -10.92; Si 0.02 3.67 11.39; Si -7.17 -0.57 -9.61; Si 3.45 1.95 11.43; Si -5.46 4.82 -9.72; Si 1.62 -3.53 -11.54; Si 0.47 3.11 -11.78; Si -3.42 -3.22 11.45; Si -5.56 0.25 -11.06; Si 0.02 -4.94 11.39; Si 6.26 1.85 -10.84; Si 1.62 5.07 -11.54; Si -3.62 5.62 -10.92; Si 0.06 6.75 -10.92; Si -2.24 0.34 -12.66; Si -0.87 1.95 12.75; Si 2.06 1.64 -12.66; Si -4.07 -1.10 -12.28; Si 5.20 -3.21 11.45; Si -3.20 3.66 -12.05; Si 0.47 -5.50 -11.79; Si 2.59 0.22 12.78; Si -0.40 -1.10 -13.06; Si -2.55 -1.49 12.80; Si 4.54 -1.10 -12.27; Si 0.87 -3.21 12.76; Si 6.88 0.22 11.40; Si -6.87 -1.49 11.42; Si 3.45 -6.67 11.44; Si 0.01 -9.25 10.08; Si 5.40 3.65 -12.06; Si -1.27 3.65 -13.28; Si 0.87 5.40 12.77; Si -6.02 0.22 12.78; Si 0.84 1.07 14.10; Si 6.37 0.33 -12.66; Si 6.06 -1.48 12.79; Si -1.27 -4.96 -13.29; Si 1.09 0.23 -14.28; Si -6.54 1.65 -12.68; Si -0.82 -2.34 14.15; Si 3.67 3.10 -13.55; Si 4.30 -4.93 12.80; Si -4.31 -4.93 12.81; Si -0.87 -6.66 12.75; Si 2.52 -3.54 -13.79; Si -2.57 2.81 14.14; Si -0.85 -2.99 -14.42; Si -4.94 3.11 -13.55; Si -2.12 1.84 -14.49; Si -4.29 -0.63 14.12; Si 4.32 -0.62 14.11; Si 2.52 5.06 -13.79; Si 2.57 -4.04 14.16; Si -0.40 7.51 -13.06; Si 4.08 -1.87 -14.41; Si 2.57 4.57 14.16; Si -4.53 -1.88 -14.41; Si -0.84 5.61 -14.42; Si -2.57 -5.80 14.14; Si 0.04 -0.62 15.54; Si 1.66 2.80 15.44; Si -0.47 1.04 -15.82; Si -3.45 1.08 15.49; Si 2.70 -0.61 -15.74; Si 6.49 1.84 -14.50; Si 0.84 -7.54 14.11; Si 3.48 -2.30 15.51; Si 0.99 -3.81 -15.61; Si -1.72 -4.06 15.49; Si -2.61 -2.35 -15.72; Si -7.52 0.23 -14.29; Si 7.79 -2.34 14.16; Si 0.99 4.79 -15.61; Si -3.97 2.68 -15.64; Si 5.15 1.08 15.49; Si -5.13 -2.30 15.52; Si 4.64 2.67 -15.64; Si 1.66 -5.80 15.44; Si -5.91 -0.62 -15.74; Si -1.76 0.17 16.86; Si 1.82 -1.39 16.92; Si -2.61 6.26 -15.72; Si 3.40 2.01 16.77; Si -0.03 3.65 16.85; Si 6.89 -4.06 15.49; Si -3.43 -3.21 16.87; Si -0.03 -4.96 16.85; Si 5.17 -3.21 16.87; Si 0.04 -9.23 15.54; Si 6.85 0.17 16.86; Si -6.78 -1.39 16.92; Si 3.40 -6.60 16.77; Si -0.47 9.65 -15.82"}, "run_times": ["relaxations with the learned potential PET-MAD, which propose the guest's sites, 2 runs (216 to 252 atoms): 266 to 839 s each on 16 vCPUs (AMD EPYC).", "r²SCAN relaxation, 28 runs (216 to 252 atoms): 84 to 440 s each on 8 vCPUs (AMD EPYC).", "r²SCAN relaxation, in which at least one calculation stopped for want of memory, 8 runs: 162 to 256 s each on 8 vCPUs (AMD EPYC).", "r²SCAN relaxation, 9 runs (217 to 253 atoms): 354 to 3,000 s each on 16 vCPUs (AMD EPYC, Intel Xeon).", "r²SCAN relaxation, 11 runs (217 to 253 atoms): 38 to 61 s each on one H200.", "r²SCAN relaxation, 7 runs (217 to 253 atoms): 37 to 59 s each on one H100.", "r²SCAN single point, with a search for lower electronic states, in the DFT code, 7 runs (216 to 253 atoms): 13 to 29 s each on one H200.", "r²SCAN single point, with a search for lower electronic states, in the DFT code, 3 runs (217 to 253 atoms): 24 to 37 s each on one H100.", "r²SCAN band edges of the perfect crystal (2 atoms): 3 s on 16 vCPUs (AMD EPYC).", "HSE06 stresses of the perfect crystal, for its lattice, in the DFT code (2 atoms): 7 s on 16 vCPUs (AMD EPYC).", "HSE06 single point, with a search for lower electronic states, in the DFT code, 3 runs (217 to 253 atoms): 28 to 30 s each on one H200.", "HSE06 single point, with a search for lower electronic states, in the DFT code (216 atoms): 27 s on one H100.", "HSE06 band edges of the perfect crystal (2 atoms): 5 s on 16 vCPUs (AMD EPYC).", "r²SCAN electronic permittivity of the perfect crystal (2 atoms): 3 s on 16 vCPUs (AMD EPYC).", "DD-PBE0 stresses of the perfect crystal, for its lattice, in the DFT code (2 atoms): 12 s on 16 vCPUs (AMD EPYC).", "DD-PBE0 single point, with a search for lower electronic states, in the DFT code, 2 runs (217 to 252 atoms): 27 to 29 s each on one H200.", "DD-PBE0 single point, with a search for lower electronic states, in the DFT code, 2 runs (216 to 253 atoms): 33 to 37 s each on one H100.", "DD-PBE0 band edges of the perfect crystal (2 atoms): 5 s on 16 vCPUs (AMD EPYC).", "PBEsol stresses of the perfect crystal, for its lattice, in the DFT code (2 atoms): 3 s on 16 vCPUs (AMD EPYC).", "PBEsol single point, with a search for lower electronic states, in the DFT code, 2 runs (216 to 217 atoms): 216 to 418 s each on 8 vCPUs (AMD EPYC).", "PBEsol band edges of the perfect crystal (2 atoms): 3 s on 16 vCPUs (AMD EPYC).", "PBEsol single point, with a search for lower electronic states, in the DFT code (253 atoms): 19 s on one H200.", "PBEsol single point, with a search for lower electronic states, in the DFT code (252 atoms): 177 s on 16 vCPUs (AMD EPYC)."]}